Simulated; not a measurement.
{"what": "the Hf 4f and O 1s XPS lines at a defect", "defect": "a vacancy of O", "place": "5.2 Å into the amorphous HfO₂ from interface 1, monolayer MoS₂ under amorphous HfO₂", "stack": "amorphous HfO₂ on monolayer MoS₂", "series": ["XPS lines: the O vacancy in a stack of amorphous HfO₂ on monolayer MoS₂, by its depth at interface 1, monolayer MoS₂ under amorphous HfO₂"], "model": "The clean cell has 198 atoms and is 12.7 × 11.0 Å in the plane. It repeats 6 Å of monolayer MoS₂ and 13 Å of amorphous HfO₂, with no vacuum. The periodic stack alternates unstrained monolayer MoS₂ with amorphous HfO₂, whose outermost O atoms are 11 Å apart, across van der Waals gaps. One S atom has a weak bond of 2.9 Å to an exposed Hf. The oxide's faces have 2.9 hydroxyl groups per nm². The oxide was melted and quenched alone, between flat walls, on the learned potential NEP89, and then annealed on the learned potential PET-MAD, while a restraint kept the film from polarising along the normal. This one was chosen from 8 that r²SCAN+rVV10 relaxed, by their energies, gaps, built-in fields and odd coordinations. r²SCAN+rVV10 aged it by keeping whichever of 252 local disturbances lowered it without ordering the glass further, and relaxed its atoms and its period. It is one model of many possible local structures.", "method": "XPS binding energies by ΔSCF in VASP 6.6.1, with plane waves to 420 eV and PAW potentials, in the screened hybrid HSE06, the meta-GGA r²SCAN and the GGA PBEsol, each self-consistent. A binding energy is the total energy with one core electron taken from one atom, less the ground state's, with the atoms held. The valence electrons relax about the hole. The hole is spherical and has no spin, and the other core electrons are frozen, so there are no multiplets, spin–orbit splittings, satellites or widths. The structures were relaxed beforehand in our DFT code's HSE06 with D3(BJ). The runs have the one k-point (¼, ¼, ¼). The electron leaves the cell, and the hole's periodic images are removed by this study's own solution of Komsa and Pasquarello's model, with the layers' calculated optical permittivities. That leaves a lone hole at its nearest interface, with the thick layer on each side going on for ever, and with any layer of under 8.5 Å between them as it is. No layer has free carriers. That model has 0.9 Å of vacuum on each side of the monolayer, which best fitted the calculated potential about holes in such stacks. The defect has the lowest form that a search found near its site, from starts that were built by rule or proposed by learned potentials. It's named as it was built, and its bonds show what it became. Only a few of the added and near atoms have a hole. Most near ones were picked for a bond to an added atom or for the largest change of their potential in our DFT code, so they aren't typical. Each charge has the spin that a search for lower electronic states found in our DFT code, and keeps it with the hole. Of the charges that stayed at the defect, those given are up to three that HSE06 has lowest as the Fermi level crosses the gap of monolayer MoS₂, with the one at its top, and the neutral one of a bare O vacancy. None under −4 was tried, and those over +4 only for some impurities and added protons. The defect's own images are removed by that model too, with static permittivities, and its cell is lined up with the clean stack at the far atoms. The PAW files are H, Hf_sv_GW, Mo_sv, O and S_GW. VASP's warning from BRMIX comes once, as a charged cell's run starts from neutral atoms' densities, and is harmless there. Where mixing didn't settle, a run went on by direct minimisation, and any error from FEXCP is that first try's.", "known_errors": "Against measurements, this study's HSE06 values (r²SCAN's at metals) were off on average by 0.32 eV (28.4%) in 55 shifts of atoms at interfaces or defects (with the right sign in 50 of the 51 of 0.3 eV or more), 0.33 eV (12.1%) in 16 shifts between layers (with the right sign in 16 of the 16 of 0.3 eV or more) and 0.42 eV (42% of a typical shift of 1 eV) in 38 lines counted from another element's or from a metal's Fermi level. Our marks are 25% with nine right signs in ten for each of the first two groups, and 0.5 eV for the third. By those, the first misses. Without GeO₂'s values, whose miss led us to change Ge's PAW file, the first group was 0.29 eV (26.6%) off, and the first misses. 49 more measured values have no calculated one. A measured peak's assignment to a bonding is itself often inferred, and some were measured on another shell, as Ga's and Ge's 3d. Of the shifts in the first two groups, O's 12 were 0.50 eV (32.1%) off. As a test of the frozen core, HSE06's shifts between gas molecules were set against all-electron ΔSCF in PySCF: Hf 4f was, on average over 3 shifts, 0.29 eV (21%) too large; O 1s was, on average over 15 shifts, 0.02 eV (1%) off. In r²SCAN, a cell of twice the area moved six shifts in three clean stacks by up to 0.04 eV (4% of a shift of 1 eV), and a 4 × 4 mesh of k-points by up to 0.01. A shift between two layers includes this model's interface dipole. Its error can only be judged from the band offsets, which have the functional's own error too. Over this study's defects the size checks average 0.02, 0.03 and 0.07 eV at charges 0, ±1 and ±2 (about 9, 3 and 6% of the initial-state changes), though far-reaching forms have none. At ±3 and ±4, where few have one, the correction for the defect's images averages 0.4 eV (25%). No higher charge has one, so those are the least sure. ", "notes": ["With the defect in charge +2, 9 bonds beyond the defect's own atoms have formed or broken, so the changes include a rearrangement of the stack."], "conventions": "A shift is positive where the binding energy is higher, and counts from a layer's mean line in the clean stack: Hf 4f and O 1s from that of the amorphous HfO₂. A mean line is that of the layer's regular inner atoms, with their mean initial state and the mean screening of up to three of them. A shift's initial-state part is that of the core's Kohn–Sham level in the ground state, and its final-state part is the rest, which comes from how the hole is screened. Each binding energy is calculated as a difference from the same line in a gas, and put on an absolute scale by the measured O 1s at 539.9 eV in H₂O (as given in Huang, J. Chem. Theory Comput., 20, 7990, 2024). A shift uses no measured value. The valence edge of monolayer MoS₂ is the lone sheet's, at the layer's middle in the clean stack, in each functional's own bands, and a crystal's includes spin–orbit coupling. Its distance from this cell's last filled level is our DFT code's, with r²SCAN's for PBEsol. A measurement from the Fermi level is higher by that level's height over the edge. An IAO charge is an atom's charge in our DFT code's intrinsic atomic orbitals, in HSE06, without the hole. Atoms keep their numbers in the clean stack. A depth counts from the plane that divides two layers, which an interface's own atoms can lie on either side of. Interface 1 is monolayer MoS₂ under amorphous HfO₂. Interface 2 is monolayer MoS₂ over amorphous HfO₂. Added atoms follow the last. A change is an atom's binding energy with the defect, less its own in the clean stack. Places in Å count from the defect's centre, with z across the layers. A size check is what a cell of twice the area, relaxed again, would add to a line's initial-state part, going by the potential at that atom in our DFT code's HSE06. The values don't include it.", "mean_lines_of_the_clean_stack": [{"line": "Hf 4f", "layer": "amorphous HfO₂", "inner_atoms": 26, "of_which_a_hole_counts_in_the_mean": 3, "shift_eV": "the zero", "Hf 4f binding energy from the valence edge of monolayer MoS₂, less that of gaseous HfF₄ from the vacuum, eV": {"HSE06": -10.77, "r²SCAN": -10.34, "PBEsol": -10.14}, "standard_deviation_of_their_initial_state_shifts_in_PBEsol_eV": 0.25, "slope_of_the_layer's_initial_state_shifts_along_z_in_PBEsol_eV_per_nm": 0.07, "part of the line that is screening by the other layers, in the continuum model, eV": 0.0}, {"line": "O 1s", "layer": "amorphous HfO₂", "inner_atoms": 63, "of_which_a_hole_counts_in_the_mean": 3, "shift_eV": "the zero", "O 1s binding energy from the valence edge of monolayer MoS₂, eV": {"HSE06": 528.33, "r²SCAN": 528.68, "PBEsol": 529.02}, "standard_deviation_of_their_initial_state_shifts_in_PBEsol_eV": 0.26, "slope_of_the_layer's_initial_state_shifts_along_z_in_PBEsol_eV_per_nm": 0.07, "part of the line that is screening by the other layers, in the continuum model, eV": 0.0}], "the_same_atoms_in_the_clean_stack": [{"atom": "Hf93", "place": "5.3 Å into the amorphous HfO₂ from interface 1", "bonds_angstrom": {"O110": 2.079, "O105": 2.086, "O172": 2.101, "O102": 2.107, "O104": 2.13, "O180": 2.176, "O157": 2.247}, "iao_charge": 1.49, "Hf 4f shift, eV": {"HSE06": -0.09, "r²SCAN": -0.07, "PBEsol": -0.08}, "parts_of_PBEsol's_shift_eV": {"initial_state": -0.06, "final_state": -0.02}}, {"atom": "O130", "place": "6.6 Å into the amorphous HfO₂ from interface 2", "bonds_angstrom": {"Hf86": 1.922, "Hf72": 1.97}, "bond_angles_degrees": [136], "iao_charge": -0.72, "O 1s shift, eV": {"HSE06": -0.54, "r²SCAN": -0.49, "PBEsol": -0.5}, "parts_of_PBEsol's_shift_eV": {"initial_state": -0.45, "final_state": -0.05}}, {"atom": "O102", "place": "6.4 Å into the amorphous HfO₂ from interface 2", "bonds_angstrom": {"Hf54": 1.984, "Hf72": 2.032, "Hf93": 2.107}, "bond_angles_degrees": [103, 106, 151], "iao_charge": -0.73, "O 1s shift, eV": {"HSE06": 0.11, "r²SCAN": 0.12, "PBEsol": 0.1}, "parts_of_PBEsol's_shift_eV": {"initial_state": -0.04, "final_state": 0.14}}, {"atom": "O169", "place": "4.7 Å into the amorphous HfO₂ from interface 1", "bonds_angstrom": {"Hf54": 2.065, "Hf94": 2.132, "Hf60": 2.197, "Hf79": 2.509}, "iao_charge": -0.79, "O 1s shift, eV": {"HSE06": 0.31, "r²SCAN": 0.29, "PBEsol": 0.27}, "parts_of_PBEsol's_shift_eV": {"initial_state": 0.25, "final_state": 0.02}}], "with_the_defect": [{"charge": "+2", "net_spin_moment_mu_B": 0, "Fermi levels at which our DFT code's HSE06 has it lowest of the charges that stayed at the defect, in eV over the valence edge of monolayer MoS₂ where that layer comes nearest, in a gap of 2.12 eV": [0.0, 2.12], "place": "5.1 Å into the amorphous HfO₂ from interface 1", "new_bonds_angstrom": {"Hf58–O159": 2.52, "Hf70–O166": 2.21, "Hf71–O104": 2.26, "Hf80–O147": 2.5, "Hf93–O130": 2.19}, "broken_bonds_angstrom": {"S30–Hf70": 3.64, "Hf59–O180": 3.45, "Hf69–O166": 3.57, "Hf71–O107": 3.02, "Hf79–O169": 3.31}, "atoms_with_a_hole": [{"atom": "Hf93", "which": "2.5 Å from the defect's centre", "place": "5.3 Å into the amorphous HfO₂ from interface 1", "bonds_angstrom": {"O110": 2.008, "O102": 2.051, "O105": 2.079, "O180": 2.111, "O157": 2.144, "O130": 2.193, "O104": 2.73}, "iao_charge": 1.51, "Hf 4f shift, eV": {"HSE06": 0.58, "r²SCAN": 0.54, "PBEsol": 0.48}, "parts_of_PBEsol's_shift_eV": {"initial_state": 0.5, "final_state": -0.02}, "change_eV": {"HSE06": 0.66, "r²SCAN": 0.61, "PBEsol": 0.56}, "parts_of_PBEsol's_change_eV": {"initial_state": 0.56, "final_state": 0.0}}, {"atom": "O130", "which": "4.4 Å from the defect's centre", "place": "6.6 Å into the amorphous HfO₂ from interface 1", "bonds_angstrom": {"Hf86": 2.031, "Hf72": 2.073, "Hf93": 2.193}, "bond_angles_degrees": [95, 103, 137], "iao_charge": -0.78, "O 1s shift, eV": {"HSE06": 0.44, "r²SCAN": 0.41, "PBEsol": 0.34}, "parts_of_PBEsol's_shift_eV": {"initial_state": 0.36, "final_state": -0.02}, "change_eV": {"HSE06": 0.98, "r²SCAN": 0.9, "PBEsol": 0.84}, "parts_of_PBEsol's_change_eV": {"initial_state": 0.81, "final_state": 0.03}}, {"atom": "O102", "which": "2.4 Å from the defect's centre", "place": "6.5 Å into the amorphous HfO₂ from interface 2", "bonds_angstrom": {"Hf54": 2.008, "Hf93": 2.051, "Hf72": 2.153}, "bond_angles_degrees": [97, 121, 131], "iao_charge": -0.77, "O 1s shift, eV": {"HSE06": 0.95, "r²SCAN": 0.93, "PBEsol": 0.83}, "parts_of_PBEsol's_shift_eV": {"initial_state": 0.77, "final_state": 0.06}, "change_eV": {"HSE06": 0.84, "r²SCAN": 0.81, "PBEsol": 0.73}, "parts_of_PBEsol's_change_eV": {"initial_state": 0.82, "final_state": -0.09}}, {"atom": "O169", "which": "1.9 Å from the defect's centre", "place": "4.9 Å into the amorphous HfO₂ from interface 1", "bonds_angstrom": {"Hf54": 2.021, "Hf60": 2.068, "Hf94": 2.246}, "bond_angles_degrees": [96, 104, 150], "iao_charge": -0.79, "O 1s shift, eV": {"HSE06": 0.96, "r²SCAN": 0.92, "PBEsol": 0.81}, "parts_of_PBEsol's_shift_eV": {"initial_state": 0.84, "final_state": -0.03}, "change_eV": {"HSE06": 0.64, "r²SCAN": 0.63, "PBEsol": 0.55}, "parts_of_PBEsol's_change_eV": {"initial_state": 0.59, "final_state": -0.04}}], "near_atoms_angstrom": {"O169": [-0.23, -1.9, -0.24], "O126": [1.3, 0.58, -1.35], "Hf56": [1.31, 1.75, 0.25], "O157": [-1.42, 0.47, -1.72], "Hf60": [0.27, -1.02, -2.05], "O180": [-0.68, 2.27, 0.25], "O102": [-1.58, 0.06, 1.82], "Hf54": [-0.67, -1.73, 1.72], "Hf93": [-2.34, 0.97, 0.15], "O188": [1.04, -1.11, 2.26], "O122": [0.93, 1.67, 2.2], "O153": [3.08, 0.81, 1.01], "O161": [1.85, -2.2, -1.99], "O105": [-3.45, -0.56, -0.72], "Hf94": [1.37, -3.47, -0.31], "Hf64": [2.33, 0.32, 2.94], "O170": [-1.27, -2.14, -2.87], "O130": [-4.07, 0.61, 1.45]}, "PBEsol's initial-state changes of the near atoms' lines, with no hole, eV": {"O169 1s": 0.59, "O126 1s": 0.39, "Hf56 4f": 0.38, "O157 1s": 0.63, "Hf60 4f": 0.33, "O180 1s": 0.24, "O102 1s": 0.82, "Hf54 4f": 0.22, "Hf93 4f": 0.56, "O188 1s": 0.26, "O122 1s": 0.09, "O153 1s": 0.17, "O161 1s": 0.39, "O105 1s": 0.5, "Hf94 4f": 0.32, "Hf64 4f": 0.07, "O170 1s": 0.69}}, {"charge": "0", "net_spin_moment_mu_B": 0, "Fermi levels at which our DFT code's HSE06 has it lowest of the charges that stayed at the defect, in eV over the valence edge of monolayer MoS₂ where that layer comes nearest, in a gap of 2.12 eV": "none", "place": "5.1 Å into the amorphous HfO₂ from interface 1", "atoms_with_a_hole": [{"atom": "Hf93", "which": "2.1 Å from the defect's centre", "place": "5.3 Å into the amorphous HfO₂ from interface 1", "bonds_angstrom": {"O102": 2.074, "O105": 2.093, "O110": 2.099, "O180": 2.158, "O104": 2.162, "O157": 2.215}, "iao_charge": 1.24, "Hf 4f shift, eV": {"HSE06": -0.83, "r²SCAN": -0.78, "PBEsol": -0.67}, "parts_of_PBEsol's_shift_eV": {"initial_state": -0.26, "final_state": -0.41}, "change_eV": {"HSE06": -0.75, "r²SCAN": -0.71, "PBEsol": -0.59}, "parts_of_PBEsol's_change_eV": {"initial_state": -0.2, "final_state": -0.39}, "size_check_eV": -0.02}, {"atom": "O130", "which": "4.7 Å from the defect's centre", "place": "6.5 Å into the amorphous HfO₂ from interface 2", "bonds_angstrom": {"Hf86": 1.921, "Hf72": 1.962}, "bond_angles_degrees": [137], "iao_charge": -0.72, "O 1s shift, eV": {"HSE06": -0.55, "r²SCAN": -0.5, "PBEsol": -0.5}, "parts_of_PBEsol's_shift_eV": {"initial_state": -0.43, "final_state": -0.07}, "change_eV": {"HSE06": -0.02, "r²SCAN": -0.01, "PBEsol": 0.0}, "parts_of_PBEsol's_change_eV": {"initial_state": 0.02, "final_state": -0.02}, "size_check_eV": 0.0}, {"atom": "O102", "which": "2.5 Å from the defect's centre", "place": "6.5 Å into the amorphous HfO₂ from interface 2", "bonds_angstrom": {"Hf54": 1.973, "Hf72": 2.05, "Hf93": 2.074}, "bond_angles_degrees": [104, 108, 147], "iao_charge": -0.71, "O 1s shift, eV": {"HSE06": 0.15, "r²SCAN": 0.17, "PBEsol": 0.16}, "parts_of_PBEsol's_shift_eV": {"initial_state": 0.14, "final_state": 0.02}, "change_eV": {"HSE06": 0.04, "r²SCAN": 0.05, "PBEsol": 0.06}, "parts_of_PBEsol's_change_eV": {"initial_state": 0.19, "final_state": -0.13}, "size_check_eV": -0.01}, {"atom": "O169", "which": "2.3 Å from the defect's centre", "place": "4.7 Å into the amorphous HfO₂ from interface 1", "bonds_angstrom": {"Hf54": 2.02, "Hf60": 2.124, "Hf94": 2.128, "Hf79": 2.698}, "iao_charge": -0.76, "O 1s shift, eV": {"HSE06": 0.35, "r²SCAN": 0.34, "PBEsol": 0.33}, "parts_of_PBEsol's_shift_eV": {"initial_state": 0.44, "final_state": -0.11}, "change_eV": {"HSE06": 0.04, "r²SCAN": 0.05, "PBEsol": 0.06}, "parts_of_PBEsol's_change_eV": {"initial_state": 0.19, "final_state": -0.13}, "size_check_eV": -0.01}], "near_atoms_angstrom": {"Hf60": [0.2, -0.83, -1.86], "Hf93": [-1.75, 1.11, 0.1], "Hf56": [1.42, 1.64, 0.01], "Hf54": [-0.61, -1.64, 1.48], "O169": [-0.36, -2.28, -0.41], "O102": [-1.69, -0.02, 1.84], "O126": [1.58, 0.77, -1.84], "O157": [-1.37, 0.72, -2.04], "O188": [1.1, -1.08, 2.15], "O180": [-0.34, 2.69, -0.28], "O122": [0.91, 1.72, 1.98], "O105": [-3.09, -0.37, -0.53], "O161": [1.84, -2.06, -1.89], "O153": [3.17, 0.84, 0.88], "O104": [-2.01, 2.5, 1.74], "O170": [-1.32, -1.96, -2.79], "Hf64": [2.33, 0.42, 2.81], "O130": [-4.32, 0.67, 1.75]}, "PBEsol's initial-state changes of the near atoms' lines, with no hole, eV": {"Hf60 4f": -0.21, "Hf93 4f": -0.2, "Hf56 4f": -0.09, "Hf54 4f": -0.19, "O169 1s": 0.19, "O102 1s": 0.19, "O126 1s": 0.15, "O157 1s": 0.17, "O188 1s": 0.11, "O180 1s": 0.08, "O122 1s": 0.09, "O105 1s": 0.03, "O161 1s": -0.06, "O153 1s": 0.02, "O104 1s": -0.02, "O170 1s": -0.01, "Hf64 4f": 0.03}}], "agreement_of_the_functionals_on_the_changes": {"margin": 0.1, "all methods": {"on_each_atom's_sign": {"agree": 5, "disagree": 0, "too_close_to_tell": 3}, "on_each_pair's_order": {"agree": 23, "disagree": 0, "too_close_to_tell": 5}}, "r²SCAN against HSE06": {"on_each_atom's_sign": {"agree": 5, "disagree": 0, "too_close_to_tell": 3}, "on_each_pair's_order": {"agree": 23, "disagree": 0, "too_close_to_tell": 5}, "mean_difference": -0.0125, "mean_absolute_difference_as_percent_of_the_mean_size": 6.0, "mean_absolute_difference_in_changes_between_atoms_as_percent_of_their_mean_size": 6.8}, "PBEsol against HSE06": {"on_each_atom's_sign": {"agree": 5, "disagree": 0, "too_close_to_tell": 3}, "on_each_pair's_order": {"agree": 24, "disagree": 0, "too_close_to_tell": 4}, "mean_difference": -0.0275, "mean_absolute_difference_as_percent_of_the_mean_size": 16.6, "mean_absolute_difference_in_changes_between_atoms_as_percent_of_their_mean_size": 17.1}}, "median minutes for one hole on 32 CPUs, with each functional starting from the last one's orbitals": {"PBEsol": 3.5, "r²SCAN": 4.8, "HSE06": 45.8}, "run_times": ["single points of the ground state in VASP, in PBEsol, then r²SCAN, then HSE06, 3 runs (197 to 198 atoms): 3,165 to 5,247 s each on 32 vCPUs (AMD EPYC, Intel Xeon).", "single points with a core hole in VASP, in PBEsol, then r²SCAN, then HSE06, 18 runs (197 to 198 atoms): 2,028 to 5,006 s each on 32 vCPUs (AMD EPYC)."]}